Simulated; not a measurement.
{"formula": "Ba3SiO5", "space_group": "I4/mcm", "property": "point defect", "of": {"defect": "Si vacancy"}, "method": {"name": "HSE06 supercell at one k-point, with the atoms held where r²SCAN left them after a search in PBEsol, and corrected for its size", "program": "VASP 6.6.1, with our DFT code for the band gap and the permittivities, and pydefect 0.10.1 for the correction", "known_error": "This sort of defect wasn't checked systematically, but donors' levels deeper than 0.1 eV were 0.3 eV from measured ones on average, and anion vacancies' 0.5 eV; it binds localised holes less deeply than our study in r²SCAN, by up to 2 eV in the widest gaps."}, "notes": ["Charges from +2 to −4 were calculated, in a supercell of 72 atoms whose images lie 10.3 Å apart. There, at one mean-value k-point, away from Γ, VASP relaxed 47 defect structures with PBEsol, and then, with r²SCAN, the best at each charge that the defect held. A relaxation stops, often at its first step in the second functional, once it is predicted to gain under 4 meV more in the first or 8 meV in the second, and that gain is counted. One that runs out of steps may have up to 50 meV left. The size correction (after Kumagai and Oba) uses a static permittivity of 20 to 28 by axis.", "Only the nearest neighbours are listed, so longer bonds may be left out.", "The remaining notes are on the crystal's structure and ground state.", "The gap in r²SCAN is typically 20 to 30% too narrow, by our tests."], "caution": "Some of these results are doubtful; see the notes after them.", "values": {"host_band_gap_eV": 5.01, "stable_charges": [2, 1, 0, -2, -4], "transition_levels": [{"charges": "+2/+1", "above_valence_band_eV": 0.55, "below_conduction_band_eV": 4.47}, {"charges": "+1/0", "above_valence_band_eV": 1.16, "below_conduction_band_eV": 3.85}, {"charges": "0/-2", "above_valence_band_eV": 1.58, "below_conduction_band_eV": 3.43}, {"charges": "-2/-4", "above_valence_band_eV": 1.89, "below_conduction_band_eV": 3.12}]}, "structure": {"cell": {"a": 7.299, "c": 11.273}, "sites": [["Ba", "4a", 0, 0, 0.25], ["Ba", "8h", 0.1824, 0.6824, 0], ["Si", "4b", 0, 0.5, 0.25], ["O", "4c", 0, 0, 0], ["O", "16l", 0.1272, 0.6272, 0.3373]], "relaxed_in": "r²SCAN", "starting_structure": "a measured one from the Crystallography Open Database"}, "ground_state": {"method": "r²SCAN", "program": "our DFT code", "energy_above_hull_meV_per_atom": 0, "magnetic_order": "none"}, "notes_on_the_results": {"notes": ["VASP then ran HSE06 on eight of the defect's structures and on the perfect cell, with the atoms held. Those are the states that were stable in r²SCAN or might become so, and the hybrid hasn't tested any other charge. The valence-band top is the perfect cell's highest level, moved by r²SCAN's step from its k-point to the true top, and the gap of 5.0 eV is HSE06's by our DFT code.", "As the Fermi level rises through the gap, the defect's charge goes from +2 to +1, then 0, then −2, then −4. (+2/+1) lies 0.55 eV above the valence-band top and 4.47 eV below the conduction-band bottom. (+1/0) lies 1.16 eV above the valence-band top and 3.85 eV below the conduction-band bottom. (0/−2) lies 1.58 eV above the valence-band top and 3.43 eV below the conduction-band bottom. It takes more than one electron at once (negative U), and there the charge −1 lies 0.22 eV higher. (−2/−4) lies 1.89 eV above the valence-band top and 3.12 eV below the conduction-band bottom. It takes more than one electron at once (negative U), and there the charge −3 lies 0.21 eV higher.", "Counting from the valence-band top, the study from r²SCAN's energies, in the same gap, has (+2/+1) at 0.57 eV; (+1/0) at 1.30 eV; (0/−2) at 1.51 eV; (−2/−3) unsettled at 1.64 eV; (−3/−4) at 1.96 eV. That study's energy at a charge of −3 isn't plain r²SCAN's, whose self-interaction tends to spread a carrier. The trapped hole's energy is taken from its orbital, as calculated in the same structure without that carrier.", "At a charge of −4, its 4 nearest O (at first 1.64 Å away) move about 0.4 Å outwards. At a charge of −2, its 4 nearest O (at first 1.64 Å away) move by up to 0.4 Å outwards and 0.1 Å inwards, and two O have formed a bond of 1.50 Å. At a charge of 0, its 4 nearest O (at first 1.64 Å away) move about 0.1 Å inwards, and 4 atoms have between them formed 2 O–O bonds of 1.51 Å. At a charge of +1, with one unpaired electron and 96% of the atoms' spin on four O, one O atom nearby moves 2.6 Å, into the empty site, and then has 1 O at 1.42 Å, while one other O atom moves 1.4 Å, and 4 atoms have between them formed 2 O–O bonds of 1.41 Å. At a charge of +2, one O atom nearby moves 2.0 Å, into the empty site, and then has 1 O at 1.37 Å, while one other O atom moves 1.6 Å, and 4 atoms have between them formed 2 O–O bonds of 1.36 Å.", "At a charge of +2, HSE06 leaves a force of 1.1 eV/Å, net of any in the perfect cell, on an atom, so that state might gain up to some tenths of an eV by relaxing. With self-interaction taken out, the study in r²SCAN traps a hole 1.96 eV from the valence-band top, at a charge of −3. Methods can differ by half an eV or more on such a carrier, even on one structure.", "At a charge of +2 at least one starting structure didn't settle, or rearranged the whole cell, and is left out. At a charge of −2 or above, the vacancy's holes can bond the anions around it in many ways. So further starting structures brought those anions together, or moved one towards the empty site. The most promising new structures, if any, were also relaxed in r²SCAN, and count where it finds them clearly lower. A still lower one isn't ruled out.", "In r²SCAN another spin lay about as low at a charge of −2. The hybrid wasn't run with that spin, so such a charge may be more stable than it seems here.", "In the study in r²SCAN, the last hole at a charge of +2 is bound hardly more deeply, if at all, than one that traps itself in the perfect crystal, which gains 0.50 eV with its self-interaction avoided. So it may belong or pass to the host, and that charge may not be stable. HSE06 often makes so wide a gap too narrow, by a few tenths of an eV or, in the widest, by over 2 eV, so levels may lie further from one edge or both than is given, and one just inside the true gap may be missed."]}, "run_times": {"this_property": ["Our DFT code, r²SCAN single point (18 atoms, 32 k-points): 8 s on 4 vCPUs (AMD EPYC).", "Our DFT code, HSE06 single point with band energies (18 atoms, 16 k-points, bands at 1 k-point): 31 s on 16 vCPUs (AMD EPYC).", "Our DFT code, r²SCAN single point with band energies (18 atoms, 75 k-points, bands at 4 k-points): 6 s on 4 vCPUs (AMD EPYC).", "Our DFT code, r²SCAN DFPT Γ-point phonons, permittivity and Born charges with their ground state (18 atoms, 32 k-points, further k-points of its own for the field's response): 26 s on 16 vCPUs (AMD EPYC).", "pydefect, finite-size charge corrections, 55 runs: 2 to 4 s each on 4 vCPUs, summing to 2.2 min.", "Its runs, timed or not, include those on the perfect crystal, and the semilocal search for the defect's structures."]}}